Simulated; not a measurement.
{"formula": "Na2CoGeO4", "space_group": "Pmn2_1", "property": "effective masses", "method": {"name": "r²SCAN+U without spin–orbit coupling or phonons, as the bare bands' conductivity masses, averaged over each edge's carriers at 300 K", "program": "The DFT code and BoltzTraP2 26.3.1"}, "notes": ["A carrier's mass is the harmonic mean over directions.", "The distance to the next band is the least at one k-point, among the states within 0.1 eV of the edge.", "The masses are averaged over magnetic domains.", "The moments are held in their order, which a real crystal may have lost at 300 K. Another order, even of nearly the same energy, can halve or double a heavy mass.", "Values are capped at 50 mₑ. A heavier mass is only rough, and the interpolation's noise can make it far too light.", "These masses can depend strongly on the U, and with the same U two codes differed by a quarter in one of our tests. Real carriers in such a crystal may hop as small polarons, which are left out.", "The remaining notes are on the crystal's structure and ground state.", "A real form can lie above another if it is made at high pressure or temperature. DFT can also misrank two forms, as r²SCAN puts rutile above anatase, and hcp Co above bcc.", "In our tests on oxides, the gap in r²SCAN with a U missed measured ones by 0.5 eV on average, and was about as often too wide as too narrow.", "r²SCAN+U can choose the wrong magnetic order, or give one to a crystal that really has none."], "caution": "Some of these results are doubtful; see the notes after them.", "structure": {"cell": {"a": 6.395, "b": 6.217, "c": 5.347}, "sites": [["Na", "4b", 0.2466, 0.1638, 0], ["Co", "2a", 0, 0.353, 0.491], ["Ge", "2a", 0, 0.655, 0.9861], ["O", "2a", 0, 0.3991, 0.1241], ["O", "2a", 0, 0.6313, 0.6589], ["O", "4b", 0.2285, 0.8018, 0.0692]], "relaxed_in": "r²SCAN+U (U = 2.3 eV on Co)", "starting_structure": "a calculated one from the Materials Project"}, "values": {"electron_mass_mₑ": 0.43, "electron_masses_by_direction_mₑ": {"along a": 0.41, "along b": 0.43, "along c": 0.44}, "electron_density_of_states_mass_mₑ": 0.42, "effective_density_of_conduction_states_at_300_K_per_cm3": 6.9e+18, "distance_to_the_next_conduction_band_of_its_spin_eV": 1.45, "hole_mass_mₑ": 17, "hole_masses_by_direction_mₑ": {"along a": 9.7, "along c": 14, "along b": "over 50"}, "hole_density_of_states_mass_mₑ": 13, "effective_density_of_valence_states_at_300_K_per_cm3": 1.2e+21, "distance_to_the_next_valence_band_of_its_spin_eV": 0.0}, "ground_state": {"method": "r²SCAN+U", "program": "dft", "energy_above_hull_meV_per_atom": 28, "magnetic_order": "antiferromagnetic"}, "notes_on_the_results": {"notes": ["Holes: 9.72 mₑ along a, 14.2 along c and 510 along b, with a harmonic mean of 17.1. Their density-of-states mass, with all bands and valleys, is 12.9 mₑ. At the edge's own wavevector, the next band of its spin lies 0.21 eV lower. Among the states within 0.1 eV of the edge, that vertical distance falls to zero.", "The magnetic cell is twice as large as the crystal's primitive cell. That folds the bands, so the next band can be the same one, brought from another wavevector.", "The remaining notes are on the crystal's structure and ground state.", "The crystal lies 28 meV per atom above another structure of this formula, a measured one (COD 1530341) in space group Pc."], "on_the_method": {"known_error": "We have no test on magnets or on bands as narrow as its holes', whose masses depend strongly on the functional and the U, and whose real carriers often hop as small polarons."}}, "run_times": {"this_property": ["r²SCAN+U single point with band energies, 7 runs (32 atoms, 90 k-points, spin-polarised): from 44 s (bands at 1 k-point) to 4.1 min (bands at 320 k-points) on 16 vCPUs (AMD EPYC), summing to 17 min.", "BoltzTraP2, band interpolation and Boltzmann transport (32 atoms, 6 bands, 438 irreducible k-points): 13 s on 4 vCPUs (AMD EPYC).", "Together these used 4.4 vCPU-hours."]}}